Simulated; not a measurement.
{"formula": "ThRh3", "space_group": "Pm-3m", "property": "the formation energy and the cohesive energy", "method": {"name": "the RPA on formation and cohesion, starting from the crystal as relaxed in r²SCAN", "program": "VASP 6.6.1", "as_run": ["VASP calculated the energy by the RPA, with exact exchange, on r²SCAN's orbitals, for the structure that r²SCAN relaxed, and moved no atom."], "by_quantity": ["formation energy: RPA"], "in_general": "Exact exchange plus correlation in the random-phase approximation (RPA), on r²SCAN's orbitals, for the relaxed crystal, its elements and most free atoms, without vibrations. It takes metals and magnets. In our tests it missed 41 measured formation enthalpies by 0.05 eV per atom on average, and r²SCAN by 0.07. Twelve light insulators' cohesive energies were 0.1 to 0.4 eV per atom below the measurements in Goldzak et al. (2022). VASP gives the exchange and correlation energies. In a second check, our DFT code repeats them for the crystal and most elements, but no free atom. Our own scripts combine and extrapolate runs with several cutoffs, k-meshes, boxes and frozen cores.", "caveats": ["The error is judged from the changes with the k-mesh and from tests against a second program. It leaves out the RPA's own error.", "The RPA's orbitals, r²SCAN's and not PBEsol's, were chosen here partly because they matched measured energies and volumes slightly better, in tests that may have included this crystal."]}, "notes": ["VASP calculated the energy by the RPA, with exact exchange, on r²SCAN's orbitals, for the structure that r²SCAN relaxed, and moved no atom.", "The error is judged from the changes with the k-mesh and from tests against a second program. It leaves out the RPA's own error. The calculations went as far as 125 k-points for ThRh₃, with reduced cutoffs on the finest mesh."], "caution": "Some of these results are doubtful; see the notes after them.", "structure": {"cell": {"a": 4.103}, "sites": [["Th", "1a", 0, 0, 0], ["Rh", "3c", 0, 0.5, 0.5]], "relaxed_in": "r²SCAN", "starting_structure": "a measured one from the Crystallography Open Database"}, "values": {"formation_energy_by_the_RPA_in_eV_per_atom": -0.63, "cohesive_energy_by_the_RPA_in_eV_per_atom": null}, "notes_on_the_results": {"notes": ["Formation energy by the RPA: −0.63 ± 0.16 eV per atom, from fcc Th (space group Fm-3m) and fcc Rh (space group Fm-3m), whose energies were found beforehand. VASP has no atomic dataset made for an actinide's empty states, spin–orbit coupling is left out, and the error has a rough allowance for both. In our tests VASP's RPA missed the measured formation enthalpies of seven relaxed compounds of Th, U, Np and Pu by 0.20 eV per atom on average, mostly by binding them too weakly, and r²SCAN by 0.07. Solid Th and Rh are as r²SCAN+rVV10 relaxed them.", "r²SCAN itself gives a formation energy of −0.734 eV per atom.", "There is no cohesive energy by the RPA, since this set-up has no energy for a free atom of Th. r²SCAN itself gives a cohesive energy of 6.30 eV per atom."], "on_the_method": {"caveats": ["VASP has no atomic dataset made for an actinide's empty states, spin–orbit coupling is left out, and the error has a rough allowance for both. In our tests VASP's RPA missed the measured formation enthalpies of seven relaxed compounds of Th, U, Np and Pu by 0.20 eV per atom on average, mostly by binding them too weakly, and r²SCAN by 0.07."], "uncertainty_of_the_calculation": {"formation energy": "0.16 eV per atom"}}}, "run_times": {"this_calculation": ["Choice of k-meshes: 1 s on 4 vCPUs (AMD EPYC).", "VASP, r²SCAN ground state (4 atoms, 18×18×18 k-mesh): 1.7 min on 16 vCPUs (AMD EPYC).", "VASP, RPA@r²SCAN total energy with its ground state (4 atoms, 3×3×3 k-mesh, 460 eV cutoff, all bands, 307 eV response cutoff): 6.1 min on 32 vCPUs (AMD EPYC).", "VASP, RPA@r²SCAN total energy at reduced cutoffs with its ground state, 2 runs (4 atoms, 380 eV cutoff, bands to 209 eV, 143 eV response cutoff): 2.5 min (3×3×3 k-mesh) and 4.6 min (4×4×4 k-mesh) on 16 vCPUs.", "VASP, RPA@r²SCAN total energy at reduced cutoffs with its ground state (4 atoms, 5×5×5 k-mesh, 380 eV cutoff, bands to 209 eV, 143 eV response cutoff): 4.4 min on 32 vCPUs (AMD EPYC).", "Together these used 8.0 vCPU-hours."]}}